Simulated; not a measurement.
{"formula": "Tl3Nd2DyS6", "space_group": "C2/m", "property": "Bader charges", "method": {"name": "r²SCAN+rVV10, with Bader's analysis of the density", "program": "our DFT code", "known_error": "In our tests on ten compounds of lanthanides with 4f in the core, our DFT code's charge on the lanthanide was 0.03 to 0.08 e higher than VASP's, and no other element's differed by more."}, "notes": ["A Bader charge is not an oxidation state: in a salt it's usually smaller, and in an alloy it also counts how the atoms share the space.", "Our own script averages the atoms' charges, and gives any maximum of the density on a bond between two like atoms of a non-metal or metalloid to those atoms.", "The values leave out spin–orbit coupling.", "The remaining notes are on the crystal's structure and ground state.", "Nd and Dy are calculated as trivalent, with their 4f electrons held in the core, so those moments and levels are left out. Their PAW files are pslibrary's, regenerated with an added f projector that was set by agreement with VASP.", "The gap in r²SCAN+rVV10 is typically 20 to 30% too narrow, by our tests.", "The ground state's values with spin–orbit coupling are our DFT code's without it, plus the changes that VASP finds in r²SCAN, since our DFT code can't add it with our PAW files that hold 4f electrons in the core."], "structure": {"cell": {"a": 7.089, "b": 12.275, "c": 7.803, "beta": 107.61}, "sites": [["Tl", "2a", 0, 0, 0], ["Tl", "4g", 0, 0.3322, 0], ["Nd", "4h", 0, 0.1666, 0.5], ["Dy", "2d", 0, 0.5, 0.5], ["S", "4i", 0.2449, 0, 0.7064], ["S", "8j", 0.2301, 0.3381, 0.704]], "relaxed_in": "r²SCAN+rVV10", "starting_structure": "a calculated one from the Alexandria database"}, "values": {"mean_charges_e": {"Tl": 0.61, "Nd": 1.94, "Dy": 1.95, "S": -1.28}, "mean_basin_volumes_Å3": {"Tl": 30.1, "Nd": 19.1, "Dy": 15.8, "S": 29.9}}, "ground_state": {"method": "r²SCAN+rVV10", "program": "our DFT code", "energy_above_hull_meV_per_atom": 3, "magnetic_order_without_4f_moments": "none"}, "run_times": {"this_property": ["Our DFT code, r²SCAN+rVV10 single point with Bader charges (12 atoms, 135 k-points): 14 s on 16 vCPUs (Intel Xeon)."]}}